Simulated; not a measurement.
{"film": "CuAl2", "face": "θ-CuAl₂(001)", "precursor": "Cu(acac)2", "co_reactants": ["Al(C2H5)3"], "abbreviations": {"Hacac": "acetylacetone (enol), C5H8O2", "acac": "acetylacetonate, C5H7O2"}, "about": "A calculated cycle of thermal atomic layer deposition (ALD), in growth on one face of the film itself, so it says nothing of nucleation on another material. Its values are calculated, and use a measurement only where they say so. The precursor and the process may never have been tried, and volatility wasn't calculated. * marks an adsorbed species, (g) a gas and (s) a solid. Formulas show which atoms are joined, and no multiple bonds.", "caveat": "In rev-vdW-DF2's tests of this slab with Cl, CO and an adatom, a finer k-mesh than the energies' moved an energy of adsorption by up to 0.07 eV (5.8%), a wider cell (where the site was the same) by 0.02 eV (1.8%), and more held layers by 0.10 eV (8.0%), where the percentages are of those energies' mean size. The film is taken to be this form of the crystal, though it may grow in another, or be amorphous.", "series": ["Thermal ALD on θ-CuAl₂(001) with Al(C2H5)3, in which the metal's precursor changes", "Thermal ALD on θ-CuAl₂(001) from Cu(acac)2, in which the co-reactant changes", "Thermal ALD from Cu(acac)2 and Al(C2H5)3, in which the film or its face changes"], "conditions": "Cu(acac)2 at 10 Pa for 2 s, then Al(C2H5)3 at 100 Pa for 10 s, each followed by 5 s in vacuum. Single Al(C2H5)3 units are in equilibrium with larger molecules, which are taken to land as such units with no barrier.", "method": {"slab": "The slab was cut from the crystal at rev-vdW-DF2's lattice (a = 6.044, c = 4.870 Å), and is 7.1 Å thick, with its lowest 55% of atoms held and Al outermost. In rev-vdW-DF2 it had the lowest surface energy of 29 endings of 9 low-index faces that aren't polar, each in its smallest cell, at chemical potentials midway between those of the film's equilibria with its two neighbouring solids.", "dft": "Plane-wave PAW DFT in our DFT code. Each adsorbed fragment and each step was calculated alone on a slab about 11 to 14 Å wide. Learned potentials proposed poses and paths, and rev-vdW-DF2 gave the structures and the adsorbates' harmonic vibrations. r²SCAN+rVV10, optB88-vdW and RPBE are single points on those. optB88-vdW is close kin to rev-vdW-DF2, so their agreement shows little. RPBE has no dispersion, and can leave a molecule unbound on those structures, which acts as a false barrier to its landing, so its kinetics means little for bulky precursors.", "network": "The steps were listed by rule: the loss of each ligand, the scissions of small fragments, chosen transfers of H and of ligands, and the ways to volatile products. A step outside that list may be faster. A metal complex or silane that any of our cycles doses is taken only in the pose in which it lands, even where a step makes it on the face. Some have a form that is lower by 0.2 to about 2 eV, so such a step can be far too slow. A larger ligand breaks down only by the one or two routes that a rough search with the learned potential PET-MAD found easiest, and takes H in one order. That choice matters: for one Ru precursor, adding other cycles' carbon fragments cut the growth 7 to 600 times, and the precursor's own deposition thousands of times. The co-reactant by itself runs on all this cycle's steps, which depend on the precursor's ligands, so its own deposit, and whether growth counts as self-limited, can differ greatly between cycles on one face.", "rates": "Harmonic transition-state theory, on the adsorbates' own modes less a saddle's lowest, with those under 50 cm⁻¹ raised to that, and ideal gases with their full entropy. There's no tunnelling, and equivalent paths count once. Diffusion and a molecule's landing in its adsorbed state are assumed to have no barrier. An atom joins or leaves a solid, with no barrier, as a bare adatom. On a flat face a lone one usually lies well above the solid, so the last ligand may leave more easily at a real step or island. A metal atom can also do so with one of the face's O, as at a kink, and in a further run with one halogen. Either can give etching, which may or may not be real. Where DFT's layers of a compound film's own elements, or of Al or Zn, gather into islands, atoms also pass straight between those and the solids, which can speed etching as well as growth, though a step's values are a lone adatom's. Other atoms first have to leave theirs.", "simulation": "Our own mean-field rate equations, with 15 sites a nm² and nothing fitted to measurements, ran from the clean face for up to 100 cycles. Residues can go on building up for thousands, so even a growth that isn't marked as still changing may later fall, or stop. By-products never return, one with a metal, Si or B but no C or H leaves no faster than its vapour pressure in that functional allows (where it isn't also a reactant, and the calculated solids and 100 Pa of O2 can make it up; RPBE's is often many powers of ten above the others', and can give false etching), and the face keeps its structure. In a cycle, residues stay on top and block the face, and a solid that their chemical potentials favour is only noted. The precursor was also run by itself, on the steps that all its cycles on this face share, and once more with its metal's carbides, nitrides, oxides and phosphides free to grow and one atomic layer of the film within reach. Any carbon of its own can also become graphite, with no barrier, in a third such run, and in no other. In those three its own O, and its N except on a nitride, are crowded as its other fragments are. No other solid has a surface of its own, so the model can miss the growth of an oxide that ends a real window. The cycles ended sooner only where they repeated exactly, or were very slow to integrate. Any others are marked as still changing if their deposit varied by over 5% plus 0.005 atoms a nm² in the last 30, unless they swing. A swing's mean can depend on the time steps. The metal and each calculated compound of the film's two elements can grow, with no barrier to nucleation or to mixing, though a bare metal atom reaches a compound only through its pure solid, and one atomic layer of the earlier film can react in each cycle, or in the whole of a reactant's run by itself. Many windows rest on that depth. Bare foreign adatoms that are under 1e-20 a site name no solid, unless the face also holds islands of them, or bare carbon chains.", "crowding": "A fragment's binding weakens as in DFT's layers of it, or of one with the same two or more atoms other than H, and steeply beyond the densest, which a small cell can make too sharp for a large ligand. Any other, and NH3, is raised by the layer's spreading pressure times its van der Waals footprint, and if it's volatile by at most its binding. Any attraction in DFT's layers is left out, unless single atoms gather into islands. A gas with a calculated vapour pressure counts as volatile above 1e-4 Pa, a sharp switch that can itself start or stop the growth. Only this cycle's own layers lend their curves, so another cycle on this face may crowd the same fragment differently. A molecule that may lie on top of the layer takes almost no room, so one that evaporates slowly can pile up past a layer. A metal complex's saddle is raised as its reactants are, and any other by the mean of its two sides. There are no hydrogen bonds between unlike species, so NH3 and H2O are hindered too much. In 5678 of our rev-vdW-DF2 calculations of a fragment or a saddle in a layer of another, made after this rule was chosen, the mean rise was 0.52 eV, and 0.80 eV by this rule, whose mean error was 0.50 eV (77% of the rises' mean size). 40% of those layers were of O, CO, Cl or F, and 75% on pure metals. A full layer can jam, since a step's products need their whole size in it, which can give a false lack of growth. Growth can be very sensitive to those sizes: making one residue 7% smaller cut one cycle's a hundredfold, and giving fragments that differ only in H their own sizes, in place of one, moved some onsets by over 200 K, in several functionals alike. The model also assumes that H crowds only H, that bare metal atoms crowd only each other, that a co-reactant's own O, N, halogen, Si, B, Al or Zn species crowd only each other (but for O beside a halide or oxide precursor), and that all the rest crowd each other. In DFT's layers those groups do crowd each other. The assumption stands in for a real layer's defects and for reactions on top of it, so the groups' amounts can add up to more than a real face holds. One further run has a single group. Where a layer was calculated in two cells, and its lone fragment binds more strongly in the wider one than in the narrower, that gain is left out, as is any smaller repulsion."}, "checks_against_measurements": ["This model missed our pass mark against published processes (70% of each outcome right, and temperatures within 50 K, better than guessing their median and 75% in order). So did an earlier version, whose cases guided its changes. It ran at its own doses, on flat faces, and is fitted to no case, but wasn't built blind to any. Growth counted, self-limited or not, at any temperature that the paper tried, unless one foreign solid stayed favoured. The figures are rev-vdW-DF2's. Its new cases are too few for a pass. Of 6 processes that grew the metal, it grew it in 3, but all of those are just old cases with one more dose. In 6 that grew an oxide or a nitride, it grew no metal, but nothing else either. For 7 precursors, its temperatures of decomposition were a mean 219 K from the published ones (42% of the absolute temperature; +162 K with its sign), or 120 K (23%; +40 K) if their carbon can become graphite, against 85 K for guessing their median. Many of the published ones are only upper bounds, and one is disputed. On the old cases, which are no test of the changes, it grew the metal in 19 of the 24 that did (RPBE in 4, and rev-vdW-DF2 in 2 if every adsorbate crowds every other), and wrongly in 3 of the 11 that didn't. It was off by 78 K (16%; +58 K) in 18 lowest reported temperatures of growth, against 47 K for guessing, and by 267 K (50%; +255 K) in 8 of decomposition, or 126 K (24%; +37 K) with graphite, against 86 K. Temperatures outside 50 to 650 °C count as those ends, and without graphite 9 of the 15 precursors didn't decompose below 650 °C. Most of the processes that grew the metal burn the ligands of Ru, Rh or Ir, and none confirms the model's growth from a chloride, or of a silicide or an aluminide.", "Against the tabulated enthalpies of 26 whole reactions of 12 precursors (halides, carbonyls and RuO₄), for each molecule of precursor, the mean absolute error was 1.57 eV (47% of the mean size) in rev-vdW-DF2, 1.59 (47%) in r²SCAN+rVV10, 1.94 (57%) in optB88-vdW and 1.76 (52%) in RPBE. Every one was too far uphill in every method, so the methods' spread doesn't show this error. VASP repeated three of them in all but RPBE, and was a further 0.05 to 0.36 eV uphill (2% to 13% of the error). In rev-vdW-DF2, 93 differences between them of over 0.3 eV (5.1 on average) were 15% off, and 95% had the right sign. So rev-vdW-DF2 missed our pass mark (0.5 eV and 15%). For 3 that burn two precursors' ligands, the mean absolute error was 5.53 eV (8.9% of the mean size) in rev-vdW-DF2, 4.46 (7.1%) in r²SCAN+rVV10, 5.67 (9.1%) in optB88-vdW and 4.88 (7.8%) in RPBE. So rev-vdW-DF2 missed our pass mark (the same).", "Against 15 barriers of small molecules on Ru, Rh, Ir and NiAl, derived from measurements (three are those of functionals that match molecular beams, one of them RPBE), the mean absolute error was 0.41 eV (46% of the mean size) in rev-vdW-DF2, 0.50 (55%) in r²SCAN+rVV10, 0.35 (39%) in optB88-vdW and 0.16 (18%) in RPBE. On average rev-vdW-DF2 put the 7 from the gas 0.56 eV (77%) too low, the 5 splittings on the surface 0.29 eV (31%) too low and the 3 recombinations 0.28 eV (22%) too high. In rev-vdW-DF2, 29 differences between them of over 0.2 eV (0.87 on average) were 58% off, and 86% had the right sign. So rev-vdW-DF2 missed our pass mark (0.2 eV and 25%, with differences under 50% off and 85% right in sign). RPBE met it. Trends between faces are barely tested. No measured case had a halogen, a precursor or a large ligand, or was on Mo or a silicide.", "Against 9 binding energies of H, O and small molecules on Ru, Rh and Ir, derived from measurements, the mean absolute error was 0.33 eV (29% of the mean size) in rev-vdW-DF2, 0.49 (43%) in r²SCAN+rVV10, 0.33 (29%) in optB88-vdW and 0.29 (25%) in RPBE. In rev-vdW-DF2, all of them were too strong. RPBE's error is mostly that of NH₃ and two alkanes, which it binds too weakly or not at all. In rev-vdW-DF2, 7 differences between them of over 0.2 eV (0.61 on average) were 25% off, and 100% had the right sign. So rev-vdW-DF2 missed our pass mark (0.2 eV and 25%, with differences under 50% off and 85% right in sign). Trends between faces are barely tested. No measured case had a halogen, a precursor or a large ligand, or was on Mo or a compound."], "this_network": {"fragments": 72, "steps": {"with a saddle": 98, "dropped, since a fragment of theirs falls apart by itself": 1}, "layers": 14}, "how_steps_are_given": "Each functional's list is the reaction energy and the barrier (electronic, in eV), and log10 of the rate constant per second at 200, 300 and 400 °C. All are for the bare face, and count from reactants that lie apart, so crowding changes them. A rate is the constant times each reactant's coverage, and a landing's is for one site at its dose's pressure. The bonds and the prefactor are rev-vdW-DF2's, and the prefactor goes with the electronic barrier at 300 °C. The lists of fastest steps rank only scissions, chosen transfers and desorption, and not additions or most other reverse steps, which may be faster.", "cycle": {"simulation": "rev-vdW-DF2's at 400 °C", "outcome": "no growth of CuAl2, with solid Al2O3 favoured; the co-reactant by itself, from the clean face, goes on depositing its own metal", "route": "A closed route for one unit of film, which doesn't run at any useful rate. It's pieced together from the commonest steps in any of that simulation's cycles, with a preference for taking up a co-reactant and for ordinary by-products.", "net": {"reaction": "Cu(acac)2(g) + 4 Al(C2H5)3(g) → CuAl2(s) + 2 Al(C2H5)2(acac)(g) + 8 C2H4(g) + 4 H2(g)", "electronic energy, and free energy at 200, 300 and 400 °C with each gas at 1 bar, in eV": {"rev-vdW-DF2": [1.32, -5.01, -6.1, -7.19], "r²SCAN+rVV10": [2.14, -4.19, -5.29, -6.38], "optB88-vdW": [1.39, -4.94, -6.03, -7.12], "RPBE": [1.13, -5.2, -6.3, -7.39]}, "agreement": "The functionals agree on the sign at 300 °C, where they differ by up to 1.01 eV, or 17% of its mean size.", "by_other_methods": {"about": "Enthalpy at 298 K, partly from measurement. The gases and the solid's free atoms are in each method, in Gaussians, with rev-vdW-DF2's vibrations. The atoms condense by their elements' measured enthalpies of sublimation (CRC Handbook, 2000), and a compound forms from its elements in rev-vdW-DF2. It has no spin–orbit coupling, whose lowering of a heavy atom would put deposition further downhill. No rate or simulation uses it. Against the tabulated enthalpies of 12 reductions of gaseous halides and oxides by H₂, the mean absolute error was 0.46 eV (20% of the mean size) in ωB97M-V, 0.55 (23%) in ωB97M(2) and 0.35 (15%) in CCSD(T). So ωB97M-V missed our pass mark (0.5 eV and 15%). On the 26 reactions by which the slabs' methods were checked, the mean absolute error was 0.72 eV (21% of the mean size) in ωB97M-V, 0.85 (25%) in ωB97M(2) and 0.32 (9.4%) in CCSD(T). On the 3 that burn ligands, the mean absolute error was 1.68 eV (2.7% of the mean size) in ωB97M-V, 1.68 (2.7%) in ωB97M(2) and 0.32 (2.1%) in CCSD(T) (on the 1 that gave a value). No scored case had Rh or Ir.", "enthalpy_at_25_°C_eV": {"ωB97M-V": 1.01, "ωB97M(2)": 0.9}}}, "doses": [{"dose": "Cu(acac)2", "sum": "11/7 CuAl2(s) + Cu(acac)2(g) → 2/7 Cu9Al4(s) + 2 Al(acac)*", "steps": [{"step": "Cu(acac)2(g) → Cu(acac)2*", "rev-vdW-DF2": [-4.62, 0.0, 3.7, 3.7, 3.6], "r²SCAN+rVV10": [-4.73, 0.0, 3.7, 3.7, 3.6], "optB88-vdW": [-4.96, 0.0, 3.7, 3.7, 3.6], "RPBE": [-2.21, 0.0, 3.7, 3.7, 3.6]}, {"step": "Cu(acac)2* → Cu(acac)* + acac*, with no saddle by assumption", "note": "Many starts of Cu(acac)2* fell apart as they relaxed on the learned potential PET-MAD, so the simulation lets it split and rejoin with no saddle, beside any path that has one. DFT didn't test that.", "reaction_energy_eV": {"rev-vdW-DF2": -1.49, "r²SCAN+rVV10": -1.41, "optB88-vdW": -1.62, "RPBE": -1.33}}, {"step": "Cu(acac)* → Cu* + acac*", "rev-vdW-DF2": [-0.25, 0.25, 10.2, 10.6, 11.0], "r²SCAN+rVV10": [-0.4, 0.32, 9.5, 10.1, 10.5], "optB88-vdW": [-0.21, 0.32, 9.5, 10.1, 10.5], "RPBE": [-0.21, 0.23, 10.5, 10.9, 11.2], "bonds_at_the_saddle": "Cu–O 3.19 Å", "log10_prefactor": 12.9}, {"step": "Cu* → Cu(s)", "reaction_energy_eV": {"rev-vdW-DF2": -0.4, "r²SCAN+rVV10": -0.4, "optB88-vdW": -0.36, "RPBE": -0.32}}, {"step": "9/14 CuAl2(s) → 1/14 Cu9Al4(s) + Al*", "times": "1.062", "reaction_energy_eV": {"rev-vdW-DF2": 0.19, "r²SCAN+rVV10": 0.25, "optB88-vdW": 0.14, "RPBE": 0.15}}, {"step": "Al* + acac* → Al(acac)*", "times": "2", "note": "Its top is the highest of several saddles.", "rev-vdW-DF2": [0.39, 1.02, 2.3, 4.2, 5.5], "r²SCAN+rVV10": [0.44, 1.2, 0.3, 2.6, 4.1], "optB88-vdW": [0.34, 1.01, 2.4, 4.3, 5.6], "RPBE": [0.58, 1.2, 0.3, 2.6, 4.1], "bonds_at_the_saddle": "Al–O 2.36 Å", "log10_prefactor": 13.1}, {"step": "4 Cu(s) + Al* → Cu4Al(s)", "times": "1/4", "reaction_energy_eV": {"rev-vdW-DF2": -0.63, "r²SCAN+rVV10": -0.77, "optB88-vdW": -0.58, "RPBE": -0.64}}, {"step": "9/7 Cu4Al(s) + Al* → 4/7 Cu9Al4(s)", "times": "0.1944", "reaction_energy_eV": {"rev-vdW-DF2": -0.9, "r²SCAN+rVV10": -1.09, "optB88-vdW": -0.78, "RPBE": -0.82}}, {"step": "2 CuAl2(s) → Cu2Al3(s) + Al*", "times": "4/9", "reaction_energy_eV": {"rev-vdW-DF2": 0.22, "r²SCAN+rVV10": 0.17, "optB88-vdW": 0.11, "RPBE": 0.2}}, {"step": "9/19 Cu2Al3(s) → 2/19 Cu9Al4(s) + Al*", "times": "0.9383", "reaction_energy_eV": {"rev-vdW-DF2": 0.17, "r²SCAN+rVV10": 0.29, "optB88-vdW": 0.15, "RPBE": 0.12}}]}, {"dose": "Al(C2H5)3", "sum": "2/7 Cu9Al4(s) + 4 Al(C2H5)3(g) + 2 Al(acac)* → 18/7 CuAl2(s) + 2 Al(C2H5)2(acac)(g) + 8 C2H4(g) + 4 H2(g)", "steps": [{"step": "Al(C2H5)3(g) → Al(C2H5)3*", "times": "4", "rev-vdW-DF2": [-1.23, 0.0, 4.9, 4.8, 4.8], "r²SCAN+rVV10": [-1.34, 0.0, 4.9, 4.8, 4.8], "optB88-vdW": [-1.29, 0.0, 4.9, 4.8, 4.8], "RPBE": [-0.02, 0.0, -0.5, -0.4, -0.2]}, {"step": "Al(C2H5)3* → Al(C2H5)2* + C2H5*", "times": "4", "rev-vdW-DF2": [-0.16, 0.15, 9.9, 10.2, 10.4], "r²SCAN+rVV10": [-0.18, 0.05, 10.9, 11.1, 11.1], "optB88-vdW": [-0.1, 0.23, 9.1, 9.5, 9.8], "RPBE": [-0.29, 0.27, 8.6, 9.1, 9.5], "bonds_at_the_saddle": "Al–C 2.55 Å", "log10_prefactor": 11.5}, {"step": "Al(C2H5)2* → Al(C2H5)* + C2H5*", "times": "4", "rev-vdW-DF2": [-0.19, 0.08, 11.5, 11.7, 11.8], "r²SCAN+rVV10": [-0.1, 0.15, 10.9, 11.2, 11.4], "optB88-vdW": [-0.22, 0.06, 11.9, 12.0, 12.0], "RPBE": [-0.38, 0.04, 12.1, 12.2, 12.2], "bonds_at_the_saddle": "Al–C 2.77 Å", "log10_prefactor": 12.5}, {"step": "Al(C2H5)* → Al* + C2H5*", "times": "4", "rev-vdW-DF2": [-0.21, 0.32, 8.9, 9.4, 9.8], "r²SCAN+rVV10": [-0.08, 0.43, 7.7, 8.4, 9.0], "optB88-vdW": [-0.26, 0.31, 8.9, 9.4, 9.8], "RPBE": [-0.16, 0.45, 7.5, 8.2, 8.8], "bonds_at_the_saddle": "Al–C 2.39 Å", "log10_prefactor": 12.2}, {"step": "Al(acac)* + C2H5* → Al(C2H5)(acac)*", "times": "2", "rev-vdW-DF2": [-0.72, 0.46, 7.9, 8.7, 9.3], "r²SCAN+rVV10": [-0.87, 0.44, 8.1, 8.9, 9.4], "optB88-vdW": [-0.67, 0.52, 7.2, 8.2, 8.8], "RPBE": [-0.88, 0.25, 10.1, 10.6, 10.9], "bonds_at_the_saddle": "Al–C 2.95 Å", "log10_prefactor": 12.8}, {"step": "Al(C2H5)(acac)* + C2H5* → Al(C2H5)2(acac)*", "times": "2", "rev-vdW-DF2": [0.24, 0.93, 2.4, 4.1, 5.3], "r²SCAN+rVV10": [0.29, 0.74, 4.4, 5.8, 6.7], "optB88-vdW": [0.22, 1.0, 1.6, 3.5, 4.8], "RPBE": [0.41, 1.18, -0.3, 1.9, 3.4], "bonds_at_the_saddle": "Al–C 2.26 Å", "log10_prefactor": 12.3}, {"step": "Al(C2H5)2(acac)* → Al(C2H5)2(acac)(g)", "times": "2", "rev-vdW-DF2": [2.01, 2.01, -0.8, 2.9, 5.5], "r²SCAN+rVV10": [2.04, 2.04, -1.0, 2.7, 5.3], "optB88-vdW": [2.22, 2.22, -2.9, 1.1, 4.0], "RPBE": [0.19, 0.19, 13.0, 13.1, 13.1], "log10_prefactor": 20.6}, {"step": "C2H5* → C2H4* + H*", "times": "8", "rev-vdW-DF2": [0.22, 1.27, 0.6, 2.7, 4.2], "r²SCAN+rVV10": [0.1, 1.38, -0.6, 1.8, 3.4], "optB88-vdW": [0.17, 1.26, 0.6, 2.8, 4.3], "RPBE": [0.35, 1.34, -0.2, 2.1, 3.7], "bonds_at_the_saddle": "C–H 1.98 Å", "log10_prefactor": 13.9}, {"step": "C2H4* → C2H4(g)", "times": "8", "rev-vdW-DF2": [1.19, 1.19, 4.5, 6.7, 8.1], "r²SCAN+rVV10": [1.44, 1.44, 1.8, 4.4, 6.2], "optB88-vdW": [1.24, 1.24, 4.0, 6.2, 7.7], "RPBE": [0.69, 0.69, 9.8, 11.0, 11.8], "log10_prefactor": 17.1}, {"step": "1/14 Cu9Al4(s) + Al* → 9/14 CuAl2(s)", "times": "4", "reaction_energy_eV": {"rev-vdW-DF2": -0.19, "r²SCAN+rVV10": -0.25, "optB88-vdW": -0.14, "RPBE": -0.15}}, {"step": "2 H* → H2*", "times": "4", "rev-vdW-DF2": [0.13, 0.76, 5.3, 6.6, 7.6], "r²SCAN+rVV10": [0.1, 0.66, 6.5, 7.6, 8.4], "optB88-vdW": [0.22, 0.9, 3.9, 5.5, 6.6], "RPBE": [0.07, 0.81, 4.8, 6.2, 7.2], "bonds_at_the_saddle": "H–H 1.10 Å", "log10_prefactor": 13.3}, {"step": "H2* → H2(g)", "times": "4", "rev-vdW-DF2": [0.05, 0.05, 11.3, 11.2, 11.2], "r²SCAN+rVV10": [0.05, 0.05, 11.3, 11.3, 11.2], "optB88-vdW": [0.06, 0.06, 11.2, 11.1, 11.1], "RPBE": [-0.01, 0.0, 12.0, 11.8, 11.6], "log10_prefactor": 11.7}]}]}, "competing_reactions": {"fastest_steps_of_each_reactant_and_ligand": {"Cu(acac)2*": [{"step": "Cu(acac)2* → Cu(acac)* + acac*, with no saddle by assumption", "values": "as above"}, {"step": "Cu(acac)2* → Cu(acac)* + acac*", "rev-vdW-DF2": [-1.49, 0.43, 8.3, 9.1, 9.7], "r²SCAN+rVV10": [-1.41, 0.55, 7.1, 8.1, 8.8], "optB88-vdW": [-1.62, 0.45, 8.2, 9.0, 9.6], "RPBE": [-1.33, 0.27, 10.0, 10.5, 10.9], "bonds_at_the_saddle": "Cu–O 2.38 Å", "log10_prefactor": 12.9}, {"step": "Cu(acac)2* → Cu(CH3C(O)CHC(CH2)O)(acac)* + H*", "rev-vdW-DF2": [-0.53, 1.11, 3.1, 4.9, 6.2], "r²SCAN+rVV10": [-0.35, 1.38, 0.3, 2.6, 4.2], "optB88-vdW": [-0.65, 1.16, 2.6, 4.5, 5.8], "RPBE": [-0.37, 0.87, 5.7, 7.1, 8.0], "bonds_at_the_saddle": "C–H 1.62 Å", "log10_prefactor": 14.7}, {"step": "Cu(acac)2* → Cu(acac)2(g)", "rev-vdW-DF2": [4.62, 4.62, -29.0, -20.4, -14.5], "r²SCAN+rVV10": [4.73, 4.73, -30.2, -21.4, -15.3], "optB88-vdW": [4.96, 4.96, -32.6, -23.4, -17.0], "RPBE": [2.21, 2.21, -3.3, 0.8, 3.6], "log10_prefactor": 20.2}], "Al(C2H5)3*": [{"step": "Al(C2H5)3* → Al(C2H5)2* + C2H5*", "values": "as above"}, {"step": "Al(C2H5)3* → Al(C2H5)3(g)", "rev-vdW-DF2": [1.23, 1.23, 5.5, 7.7, 9.1], "r²SCAN+rVV10": [1.34, 1.34, 4.3, 6.7, 8.3], "optB88-vdW": [1.29, 1.29, 4.8, 7.1, 8.6], "RPBE": [0.02, 0.02, 13.0, 13.1, 13.1], "log10_prefactor": 18.4}], "acac*": [{"step": "acac* → CH3CCHC(CH3)O* + O*", "rev-vdW-DF2": [-1.26, 0.16, 11.9, 12.2, 12.4], "r²SCAN+rVV10": [-1.34, 0.15, 12.0, 12.3, 12.5], "optB88-vdW": [-1.3, 0.14, 12.2, 12.4, 12.6], "RPBE": [-1.32, 0.07, 12.9, 13.0, 13.1], "bonds_at_the_saddle": "C–O 1.92 Å", "log10_prefactor": 13.6}, {"step": "acac* → CH3C(O)CHC(CH2)O* + H*", "rev-vdW-DF2": [-0.05, 1.12, 2.3, 4.1, 5.3], "r²SCAN+rVV10": [0.03, 1.3, 0.5, 2.5, 4.0], "optB88-vdW": [-0.07, 1.08, 2.8, 4.5, 5.7], "RPBE": [0.06, 1.22, 1.3, 3.2, 4.6], "bonds_at_the_saddle": "C–H 1.75 Å", "log10_prefactor": 14.0}], "C2H5*": [{"step": "C2H5* → C2H4* + H*", "values": "as above"}, {"step": "C2H5* → CH3CH* + H*", "rev-vdW-DF2": [0.09, 1.47, -1.5, 1.0, 2.8], "r²SCAN+rVV10": [-0.01, 1.41, -0.8, 1.5, 3.2], "optB88-vdW": [0.05, 1.52, -2.0, 0.5, 2.4], "RPBE": [0.2, 1.64, -3.3, -0.5, 1.5], "bonds_at_the_saddle": "C–H 1.75 Å", "log10_prefactor": 13.9}, {"step": "C2H5* → CH2* + CH3*", "rev-vdW-DF2": [-0.41, 1.72, -4.3, -1.3, 0.9], "r²SCAN+rVV10": [-0.6, 1.64, -3.5, -0.6, 1.4], "optB88-vdW": [-0.46, 1.75, -4.6, -1.5, 0.7], "RPBE": [-0.37, 1.87, -6.0, -2.6, -0.3], "bonds_at_the_saddle": "C–C 2.18 Å", "log10_prefactor": 13.8}]}, "the_precursor_alone": {"about": "One dose and purge of the precursor on the clean face at 400 °C, in rev-vdW-DF2's simulation.", "gases_given_off_less_taken_up_per_nm2": {"H2(g)": 12, "CH2CCHCCH(g)": 8.2, "Cu(acac)2(g)": -5.2}, "left_on_each_nm2": {"O*": 16, "Al(acac)*": 2.3, "Al*": 0.73, "Cu*": 0.18}, "one_of_its_routes": "3 CuAl2(s) + Cu(acac)2(g) → 4 CuAl(s) + 2 Al(acac)*", "steps": [{"step": "Cu(acac)2(g) → Cu(acac)2*", "values": "as above"}, {"step": "Cu(acac)2* → Cu(acac)* + acac*, with no saddle by assumption", "values": "as above"}, {"step": "Cu(acac)* → Cu* + acac*", "values": "as above"}, {"step": "Cu* → Cu(s)", "values": "as above"}, {"step": "CuAl2(s) → CuAl(s) + Al*", "times": "3", "reaction_energy_eV": {"rev-vdW-DF2": 0.12, "r²SCAN+rVV10": 0.16, "optB88-vdW": 0.06, "RPBE": 0.08}}, {"step": "Al* + acac* → Al(acac)*", "times": "2", "values": "as above"}, {"step": "Cu(s) + Al* → CuAl(s)", "reaction_energy_eV": {"rev-vdW-DF2": -0.51, "r²SCAN+rVV10": -0.64, "optB88-vdW": -0.46, "RPBE": -0.46}}]}, "by_thermodynamics": {"about": "Each reactant's most favourable overall reaction by itself or with the film, whatever its rate, among the calculated solids and this network's gases, by rev-vdW-DF2's free energy at 300 °C.", "Cu(acac)2": {"reaction": "17 CuAl2(s) + Cu(acac)2(g) → 4/3 Al2O3(s) + 10/3 Al4C3(s) + 18 CuAl(s) + 7 H2(g)", "electronic energy, and free energy at 200, 300 and 400 °C with each gas at 1 bar, in eV": {"rev-vdW-DF2": [-17.34, -20.57, -20.88, -21.2], "r²SCAN+rVV10": [-19.8, -23.02, -23.34, -23.66], "optB88-vdW": [-19.95, -23.18, -23.49, -23.81], "RPBE": [-11.14, -14.36, -14.67, -14.99]}, "agreement": "The functionals agree on the sign at 300 °C, where they differ by up to 8.82 eV, or 43% of its mean size."}, "Al(C2H5)3": {"reaction": "7 CuAl2(s) + Al(C2H5)3(g) → 2 Al4C3(s) + 7 CuAl(s) + 15/2 H2(g)", "electronic energy, and free energy at 200, 300 and 400 °C with each gas at 1 bar, in eV": {"rev-vdW-DF2": [-0.59, -4.89, -5.46, -6.04], "r²SCAN+rVV10": [-1.11, -5.41, -5.98, -6.56], "optB88-vdW": [-1.54, -5.85, -6.41, -7.0], "RPBE": [1.91, -2.39, -2.96, -3.54]}, "agreement": "The functionals agree on the sign at 300 °C, where they differ by up to 3.45 eV, or 66% of its mean size."}}, "decomposition_in_the_gas": {"method": "Single points in Gaussian bases in our DFT code, on PBE0-D3(BJ) structures, for the single steps that a search with the learned potential OrbMol-v2 found likeliest. Saddles have transition-state theory's rates, and bonds that break without one a ceiling, from rejoining at every collision. The rates are for 10 Pa of the vapour in 100 Pa of N2, and are forward ones alone, so less is lost where the products rejoin. Surfaces, chains and routes of several steps aren't counted, and can be far faster. Against 5 measured rates of silanes' and aluminium alkyls' eliminations at high pressure, the rates were off by a mean factor of 18.1 in ωB97M-V, 19.8 in PBE0-D3(BJ) and 86.0 in r²SCAN-D4. As free-energy barriers, in ωB97M-V, 8 differences between them of over 0.2 eV (0.68 on average) were 29% off, and 100% had the right sign. So ωB97M-V missed our pass mark (tenfold, with differences under 50% off and 85% right in sign). No transition metal's rate was checked, nor the slowing at low pressure. These rates aren't in the simulation.", "Cu(acac)2": {"fastest_at_400_°C": "Cu(acac)2 → Cu(acac) + acac", "log10 of a ceiling on the calculated channels' forward rate per second at 200, 300 and 400 °C": {"ωB97M-V": [-11.2, -6.0, -2.1], "PBE0-D3(BJ)": [-11.6, -6.8, -3.0], "r²SCAN-D4": [-8.2, -4.2, -1.4], "ωB97M(2)": [-9.2, -4.1, -0.4]}}, "Al(C2H5)3": {"fastest_at_400_°C": "Al(C2H5)3 → AlH(C2H5)2 + C2H4", "log10 of the calculated channels' forward rate per second at 200, 300 and 400 °C": {"ωB97M-V": [-1.5, 1.0, 2.8], "PBE0-D3(BJ)": [-0.8, 1.6, 3.3], "r²SCAN-D4": [0.5, 2.6, 4.2], "ωB97M(2)": [-2.0, 0.6, 2.4], "CCSD(T)": [-1.8, 0.8, 2.6]}}}}, "simulated_growth": {"about": "Simulated every 25 °C. Growth is the metal's atoms a nm² in the last cycle, and counts from 0.15. It's unlimited, as in chemical vapour deposition, if it's over 30 or if a dose of the precursor by itself still deposits over a quarter as much after 200 to 1,900 s of it, on the shared steps, which lack any traps or routes that this cycle's add. That deposit may then still be changing, by tenfold or more. What one reactant deposits otherwise is named at about that share, and etching is a net loss of the metal. Such rates assume an endless supply of gas. Self-limited growth needn't be saturated, since the cycle may clear the residues that stop a reactant by itself. A window is where growth is self-limited, the metal's share of the deposit is within 9 at.% of the film's, the precursor doesn't go on depositing with its residues, and no foreign solid is named. One is named only if it's favoured at the end of every dose (in unlimited growth, of the precursor's), among the elements and the incomplete set of compounds, nearly all binary, that were calculated. The face also has to hold over one atom a nm² of each of its foreign elements, even if only in whole ligands, so a solid may be favoured within a window too. Of several, the one that gains most for each of its atoms is named, though another may be more stable. All four functionals put every checked deposition from a halide, a carbonyl or RuO4 too far uphill, by about half of its enthalpy's mean size, so a lack of growth, or etching, may be false even where they agree.", "doubt": "As the precursor lands, a ligand already lets go of much of its hold on the metal, so its binding includes that, and its first barriers aren't those of the whole molecule. Whether a search finds such a form is partly chance, and can make similar precursors' binding differ by over 2 eV. The precursor's carbon has no sink in the model's main runs, so any that stays shuts the face, and limits the growth by assumption. A lack of deposition by the precursor alone, or a window's upper end, is therefore no sign that it's stable. In the other limit, if its carbon can also become graphite with no barrier, which may be too easy, the precursor alone still stops up to 650 °C in rev-vdW-DF2. Other residues, or fragments that don't reach bare C, can still shut the face, so that is no sign of stability either. Near or below the simulated amounts of O*, DFT's layers rebuild the face or react, so their saturation is unsure, and a real face may go on reacting.", "rev-vdW-DF2": {"outcomes": {"50 to 200 °C": "no growth of CuAl2, with solid Al2O3 favoured", "225 to 275 °C": "no growth of CuAl2, with solid Al2O3 favoured; the co-reactant by itself, from the clean face, goes on depositing its own metal", "300 to 375 °C": "no growth of CuAl2, with solid C favoured; the co-reactant by itself, from the clean face, goes on depositing its own metal", "400 to 550 °C": "no growth of CuAl2, with solid Al2O3 favoured; the co-reactant by itself, from the clean face, goes on depositing its own metal", "575 to 625 °C": "the cycles deposit an excess of the co-reactant's metal, with solid Al2O3 favoured; the co-reactant by itself, from the clean face, goes on depositing its own metal", "650 °C": "growth, off the film's composition, with solid Al2O3 favoured; the co-reactant by itself, from the clean face, goes on depositing its own metal"}, "°C": [100, 150, 200, 250, 300, 350, 400], "Cu in a cycle": [0.005, 0, 0, 0, 0, 0, 0], "Al in a cycle": [0, 0, 0, 0, 0, 0, 0], "Cu from the precursor alone, with no sink for its carbon": [0, 0, 0, 0, 0, 0, 0], "Cu from the precursor alone, if its residues can form solids, and its carbon graphite, with no barrier": [0, 0, 0, 0, 0, 0, 0], "atoms from Al(C2H5)3 alone, in one dose after a long exposure of the clean face": [0.046, 0.023, 0.029, 1.9, 12, 70, 420], "still_changing_in_the_last_cycle": "125 and 475 to 500 °C", "earlier_cycles_that_did_grow_where_the_last_doesn't,_if_ten_or_more": {"150 °C": 10}, "C left in broken ligands by its first dose": [12, 10, 0, 0, 0, 0, 0], "at_400_°C_where_the_cycles_give_no_growth": {"left_on_each_nm2": {"O*": 16, "Al*": 0.91, "Cu*": 0.15}, "most_limiting_step": "C2H5* → C2H4* + H*, in the dose and purge of Al(C2H5)3. Its barrier on the bare face is 1.27 eV. Made ten times faster both ways, it raises the growth a few cycles later from 3.9e-05 to 0.0004, the most of 18 tried that pile up no residue. Over the last 20 of 200 more cycles the mean growth is 0.00029 with that haste, and 4.2e-05 without."}}, "r²SCAN+rVV10": {"outcomes": {"50 to 275 °C": "no growth of CuAl2, with solid Al2O3 favoured", "300 °C": "no growth of CuAl2, with solid C favoured", "325 to 375 °C": "no growth of CuAl2, with solid C favoured; the co-reactant by itself, from the clean face, goes on depositing its own metal", "400 to 625 °C": "no growth of CuAl2, with solid Al2O3 favoured; the co-reactant by itself, from the clean face, goes on depositing its own metal", "650 °C": "growth, off the film's composition, with solid Al2O3 favoured; the co-reactant by itself, from the clean face, goes on depositing its own metal"}, "°C": [100, 150, 200, 250, 300, 350, 400], "Cu in a cycle": [0, 0.0089, 0, 0, 0, 0, 0], "Al in a cycle": [0, 0, 0, 0, 0, 0, 0], "Cu from the precursor alone, with no sink for its carbon": [0, 0.011, 0, 0, 0, 0, 0], "Cu from the precursor alone, if its residues can form solids, and its carbon graphite, with no barrier": [0, 0.011, 0, 0, 0, 0, 0], "atoms from Al(C2H5)3 alone, in one dose after a long exposure of the clean face": [0, 0, 0, 0.023, 0.097, 1.2, 15], "still_changing_in_the_last_cycle": "525 to 550 °C", "earlier_cycles_that_did_grow_where_the_last_doesn't,_if_ten_or_more": {"175 °C": 10}, "C left in broken ligands by its first dose": [12, 12, 10, 0, 0, 0, 0.016], "at_400_°C_where_the_cycles_give_no_growth": {"left_on_each_nm2": {"O*": 16, "Al*": 0.49}, "most_limiting_step": "C2H5* → C2H4* + H*, in the dose and purge of Al(C2H5)3. Its barrier on the bare face is 1.38 eV. Made ten times faster both ways, it raises the growth a few cycles later from 3.6e-07 to 2.4e-06, the most of 26 tried that pile up no residue. Over the last 20 of 200 more cycles the mean growth is 4.2e-06 with that haste, and 3.5e-07 without."}}, "optB88-vdW": {"outcomes": {"50 to 100 °C": "no growth of CuAl2, with solid Al2O3 favoured", "125 to 150 °C": "no growth of CuAl2, with solid Al2O3 favoured; the co-reactant by itself, from the clean face, goes on depositing its own metal", "175 to 225 °C": "no growth of CuAl2, with solid Al2O3 favoured", "250 to 300 °C": "no growth of CuAl2, with solid Al2O3 favoured; the co-reactant by itself, from the clean face, goes on depositing its own metal", "325 to 375 °C": "no growth of CuAl2, with solid C favoured; the co-reactant by itself, from the clean face, goes on depositing its own metal", "400 to 550 °C": "no growth of CuAl2, with solid Al2O3 favoured; the co-reactant by itself, from the clean face, goes on depositing its own metal", "575 to 650 °C": "growth, off the film's composition, with solid Al2O3 favoured; the co-reactant by itself, from the clean face, goes on depositing its own metal"}, "°C": [100, 150, 200, 250, 300, 350, 400], "Cu in a cycle": [0, 0, 0, 0, 0, 0, 0], "Al in a cycle": [0, 0, 0, 0, 0, 0, 0], "Cu from the precursor alone, with no sink for its carbon": [0, 0, 0, 0, 0, 0, 0], "Cu from the precursor alone, if its residues can form solids, and its carbon graphite, with no barrier": [0, 0, 0, 0, 0, 0, 0], "atoms from Al(C2H5)3 alone, in one dose after a long exposure of the clean face": [0.062, 0.29, 0.028, 3.8, 24, 77, 410], "still_changing_in_the_last_cycle": "125 and 500 to 525 °C", "earlier_cycles_that_did_grow_where_the_last_doesn't,_if_ten_or_more": {"150 °C": 11}, "C left in broken ligands by its first dose": [12, 11, 0, 0, 0, 0, 0], "at_400_°C_where_the_cycles_give_no_growth": {"left_on_each_nm2": {"O*": 16, "Al*": 0.93, "Cu*": 0.32}, "most_limiting_step": "C2H5* → C2H4* + H*, in the dose and purge of Al(C2H5)3. Its barrier on the bare face is 1.26 eV. Made ten times faster both ways, it raises the growth a few cycles later from 4.3e-05 to 0.00041, the most of 14 tried that pile up no residue. Over the last 20 of 200 more cycles the mean growth is 0.00053 with that haste, and 4.5e-05 without."}}, "RPBE": {"outcomes": {"50 to 650 °C": "no growth of CuAl2, with solid Al2O3 favoured"}, "°C": [100, 150, 200, 250, 300, 350, 400], "Cu in a cycle": [0, 0.0077, 0, 0, 0, 0, 0], "Al in a cycle": [0, 0, 0, 0, 0, 0, 0], "Cu from the precursor alone, with no sink for its carbon": [0, 0.0052, 0, 0, 0, 0, 0], "Cu from the precursor alone, if its residues can form solids, and its carbon graphite, with no barrier": [0, 0.0052, 0, 0, 0, 0, 0], "C left in broken ligands by its first dose": [10, 10, 8.7, 0, 0, 0, 0], "at_400_°C_where_the_cycles_give_no_growth": {"left_on_each_nm2": {"O*": 11, "Al*": 2.6, "Cu*": 0.38}, "most_limiting_step": "Al(C2H5)3* → Al(C2H5)2* + C2H5*, in the dose and purge of Al(C2H5)3. Its barrier on the bare face is 0.27 eV. Made ten times faster both ways, it raises the growth a few cycles later from 5e-05 to 0.00023, the most of 1 tried that pile up no residue. Over the last 20 of 200 more cycles the mean growth is 0.00016 with that haste, and 3.2e-05 without."}}, "rev-vdW-DF2, if every adsorbate crowds every other": {"50 to 250 °C": "no growth of CuAl2, with solid Al2O3 favoured", "275 to 650 °C": "no growth of CuAl2, with solid Al2O3 favoured; the co-reactant by itself, from the clean face, goes on depositing its own metal"}}, "one_simulated_cycle": {"about": "Cycle 100 of rev-vdW-DF2's simulation at 400 °C, on each nm². Only the largest amounts are given.", "doses": [{"dose": "Cu(acac)2", "gases_given_off_less_taken_up": {}, "left_after_its_purge": {"O*": 16, "Al*": 0.91, "Cu*": 0.15}, "change_in_solids": {}}, {"dose": "Al(C2H5)3", "gases_given_off_less_taken_up": {}, "left_after_its_purge": {"O*": 16, "Al*": 0.91, "Cu*": 0.15}, "change_in_solids": {}}]}, "simulated_window_up_to_400_°C": {"rev-vdW-DF2": "none", "r²SCAN+rVV10": "none", "optB88-vdW": "none", "RPBE": "none", "agreement": "No functional has one.", "rev-vdW-DF2, if every adsorbate crowds every other": "none"}}